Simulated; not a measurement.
{"formula": "InTeI", "space_group": "P2_1/c", "property": "Bader charges", "method": {"name": "r²SCAN+rVV10, with Bader's analysis of the density", "program": "our DFT code", "known_error": "In our tests on over 100 crystals, our DFT code's and VASP's mean charges of an element differed by 0.01 e in the median, and by about 0.3 e at most, in perchlorates, where our DFT code's match a calculation with all the electrons."}, "notes": ["A Bader charge is not an oxidation state: in a salt it's usually smaller, and in an alloy it also counts how the atoms share the space.", "Our own script averages the atoms' charges, and gives any maximum of the density on a bond between two like atoms of a non-metal or metalloid to those atoms.", "The values leave out spin–orbit coupling.", "The remaining notes are on the crystal's structure and ground state.", "The gap in r²SCAN+rVV10 is typically 20 to 30% too narrow, by our tests.", "With spin–orbit coupling a gap in r²SCAN+rVV10 is usually too narrow, so it needn't be nearer the real one than the gap without."], "values": {"mean_charges_e": {"In": 0.91, "Te": -0.43, "I": -0.47}, "mean_basin_volumes_Å3": {"In": 23.0, "Te": 42.5, "I": 51.4}}, "structure": {"cell": {"a": 8.061, "b": 7.739, "c": 8.412, "beta": 116.94}, "sites": [["In", "4e", 0.0327, 0.1957, 0.3874], ["Te", "4e", 0.1921, 0.6384, 0.9348], ["I", "4e", 0.3362, 0.1101, 0.1004]], "relaxed_in": "r²SCAN+rVV10", "starting_structure": "a measured one from the Crystallography Open Database"}, "ground_state": {"method": "r²SCAN+rVV10", "program": "our DFT code", "energy_above_hull_meV_per_atom": 0, "magnetic_order": "none"}, "run_times": {"this_property": ["Our DFT code, r²SCAN+rVV10 single point with Bader charges (12 atoms, 90 k-points): 32 s on 16 vCPUs (AMD EPYC)."]}}